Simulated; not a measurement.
{"formula": "LiTi2N3", "space_group": "Immm", "property": "refractive index and optical absorption", "method": {"name": "r²SCAN by independent particles, moved to HSE06's gap, without excitons, local fields, phonons or spin–orbit coupling", "program": "dft", "known_error": "In our tests on 54 crystals with direct gaps over 1.2 eV, it missed the refractive index measured below the gap by 3% on average, while Abbe numbers were about a quarter too high, and absorption near the edge was often only half the measured."}, "notes": ["The onsets share the error of HSE06's gap. In our tests on 150 semiconductors to which it gave 1 to 4 eV, HSE06 missed the measured gap by 0.3 eV on average, and was up to about 1 eV too narrow in ionic ones.", "Coordinates of k are in the reciprocal axes of the conventional cell."], "caution": "Some of these results are doubtful; see the notes after them.", "values": {"refractive_index_at_long_wavelengths": 3.38, "electronic_permittivity": 11.4, "refractive_index_at_589_nm": 4.25, "refractive_index_at_589_nm_by_polarisation": {"along a": 4.7, "along b": 4.02, "along c": 3.99}, "birefringence_at_long_wavelengths": 0.323, "birefringence_at_589_nm": 0.704, "abbe_number": null, "onset_of_direct_absorption_at_1_per_μm_eV": 1.85, "onset_above_band_gap_eV": 0.85, "onset_of_direct_absorption_at_10_per_μm_eV": 2.15, "direct_absorption_at_589_nm_per_μm": 8.6, "efficiency_of_an_ideal_solar_cell_0.5_μm_thick_by_direct_absorption_percent": 11.6}, "structure": {"cell": {"a": 2.976, "b": 4.119, "c": 9.091}, "sites": [["Li", "2a", 0, 0, 0], ["Ti", "4i", 0, 0, 0.3372], ["N", "2d", 0.5, 0, 0.5], ["N", "4j", 0.5, 0, 0.1857]], "relaxed_in": "r²SCAN", "starting_structure": "a calculated one from the Open Quantum Materials Database"}, "ground_state": {"method": "r²SCAN", "program": "dft", "energy_above_hull_meV_per_atom": 0, "magnetic_order": "none"}, "notes_on_the_results": {"notes": ["Every transition is moved up by 0.65 eV, which makes the least direct gap 1.78 eV, as in HSE06. The band gap in HSE06 is 1.00 eV, and without phonons nothing is absorbed between the two.", "The transition across r²SCAN's least direct gap, at the zone-boundary point k = (0, 0, 1), is forbidden or nearly so: its Kane energy 2|p|²/m is under 0.01 eV. The first transition at that point whose mean Kane energy is 1 eV or more lies 0.82 eV higher.", "Some polarisation reaches 1 per μm at 1.83 eV, and at 1.92 eV all of them do, a spread of 0.09 eV. By axis, it is first reached at 1.83 eV along a, 1.92 eV along b and 1.84 eV along c.", "Up to 9 eV, the mean ε₂, smoothed by 0.1 eV, has peaks of 12 at 2.9 eV, 15 at 4.1 eV and 9.4 at 7.4 eV.", "Light of 589 nm lies above the direct gap, so the index there is the real part of a complex one, which we haven't tested and which can change fast with the wavelength. The mean index rises by 0.1174 from 656 to 486 nm, for an Abbe number of 27.7, which doesn't count, since the crystal absorbs at or near those wavelengths.", "Sunlight (AM1.5G) offers 48.4 mA/cm² above the band gap of 1.00 eV, of which a film 500 nm thick on a mirror, with no reflection at its front, absorbs 18.5 by direct transitions. With only the radiative loss of a perfect absorber with that gap, a film's efficiency would be 11.6%. With so indirect a gap a real film also absorbs with a phonon's help, as silicon does, and could be far more efficient.", "The remaining notes are on the crystal's structure and ground state.", "In r²SCAN, a gap as narrow as this crystal's is often half the real one, or less."]}, "run_times": {"this_property": ["HSE06 single point with band energies (6 atoms, 243 k-points, bands at 5 k-points): 11 s on 16 vCPUs (Intel Xeon).", "HSE06 single point (6 atoms, 243 k-points): 11 s on 16 vCPUs (Intel Xeon).", "r²SCAN single point with independent-particle optics (6 atoms, 560 k-points, 140-point k-mesh for the optics, 46 bands, k·p interpolation between the k-points): 34 s on 4 vCPUs (Intel Xeon).", "r²SCAN single point with independent-particle optics (6 atoms, 560 k-points, 1 k-point for the optics, 18 empty bands): 12 s on 4 vCPUs (Intel Xeon).", "Together these used 8.9 vCPU-minutes."]}}